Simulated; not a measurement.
{"material": "GdSi on InAs(001)", "family": "semiconductors under one contact", "design": {"semiconductor": "InAs", "face": "(001)", "contact": "GdSi"}, "name": "GdSi on InAs(001)", "semiconductor": "InAs", "semiconductor_face": "(001)", "contact": "GdSi", "contact_structure": "FeB type", "contact_space_group": "Pnma", "spin": "none, so any magnetic order is left out", "terminating_element": null, "segregated_element": null, "method": "Periodic cells of alternating semiconductor and contact, each with two interfaces and its own orientation of the contact, which takes the strain. The learned potential PET-MAD chose each cell's endings and arrangement. Our DFT code then relaxed all but the semiconductor's middle in r²SCAN (PAW, 480 eV). A barrier joins r²SCAN's Fermi level to the bulk's HSE06 band edges through the electrostatic potential in that middle, with spin–orbit coupling in the valence edge. It and the interface energy are means of the cell's two interfaces. The interface energy is against the bulk semiconductor and the strained contact, whose strain energy is the learned potential's, at the chemical potentials given, which are in the middle of any range that is left free, and against the pure element for any added atoms. That with no reservoir has each cell at the potentials that favour it least, of those that the two crystals allow. A relaxation has settled once its forces are under 0.12 eV/Å and the next step promises under 0.03 eV, or once they are under 0.35 eV/Å and two steps have gained under 0.03 eV.", "check_against_measurements": {"summary": "The calculated electron barriers were compared with 84 published values, for cleanly laid metals and a few silicides on 16 semiconductors, and their difference between two semiconductors under one contact was 0.42 eV off (root mean square), or 0.38 eV without two partly finished cases. Diamond, SiC, GaN and ZnO were then set aside, as their barriers had been 0.6 to 1.2 eV off in separate checks of changing the contact, and on the other eleven it was 0.30 eV off, against 0.58 eV for predicting none, with barriers that were 0.16 eV too low on average, and nearly 0.4 eV on ZnS, ZnTe and CdTe. The difference between two contacts on one III–V crystal was worse than predicting none, and so was that between two nitrides or other such compounds on Si or Ge. On Ge, counting a later comparison, six of the seven contacts that were calculated under 0.35 eV measure 0.49 to 0.60. The ordered alloys, InAs, GaSb, AlSb, AlP, BP, BAs, BeTe, CdSe, the polar faces of CdS, compound contacts on any of these but Si and Ge, hole barriers, interface energies and the effect of changing the face are unchecked.", "properties": {"electron barrier": {"bar": "missed, with an error in a change of 0.42 eV, against a bar of 0.40 and 1.50 for predicting no change, once two partly finished cases are counted", "least_change_taken_as_resolved": "0.45 eV"}}, "failed": {"a barrier's change between two contacts on one III–V crystal": "an error in a change of 0.22 eV, against a bar of 0.40 and 0.17 for predicting no change", "a barrier's change between two nitrides or other such compounds on Si or Ge": "an error in a change of 0.36 eV, against a bar of 0.40 and 0.26 for predicting no change"}}, "known_limit": "Where our DFT code holds a lanthanide's 4f shell in the core, it uses pslibrary's PAW files with an added f projector. That projector was set by agreement with VASP, so a repeat in VASP isn't wholly independent.", "notes": ["arsenic's chemical potential is against its layers as r²SCAN relaxed them, which lie much further apart than in grey arsenic", "the 4f electrons of Gd are held in the core, as for a trivalent atom", "every interface is clean and at 0 K; the search lets the outer 3 to 4 Å of each crystal mix, which for a reactive metal can take up most or all of the contact, as that may be only 11 Å thick", "the search is short and can miss the lowest arrangement, and the barriers have no image lowering or band bending", "the k-mesh is shifted to leave out the zone's centre, so states at a band's very edge aren't sampled; a negative barrier means that the Fermi level lies in the band, and its size is rough", "VASP supplied the band edges' small steps from the k-mesh to the true extrema, and the spin–orbit shift", "the learned potential was given Y in place of Gd"], "caution": "Some of these results are doubtful; see the notes after them.", "electron_barrier_eV": -0.53, "hole_barrier_eV": 0.78, "hse06_band_gap_eV": 0.25, "interface_energy_J_per_m2": -0.59, "interface_energy_with_no_reservoir_J_per_m2": 0.49, "values_are": "means over the cells", "cells_without_a_result": 0, "barrier_standard_error_eV": 0.18, "barrier_standard_error_is": "from these cells' scatter", "chemical_potentials_against_the_elements_eV": {"In": -0.39, "As": -0.39, "Gd": -0.91, "Si": -0.91}, "cells": [{"contact_face": "(100)", "contact_strains_percent": [0.7, 0.1], "area_angstrom2": 111.9, "formula": "As54Gd44In48Si30", "electron_barrier_eV": -0.71, "hole_barrier_eV": 0.96, "interface_energy_J_per_m2": -0.46, "rough_electron_barriers_at_the_semiconductors_upper_and_lower_faces_from_the_field_in_its_middle_eV": [-0.79, -0.63], "k_mesh": [4, 2, 1], "largest_force_eV_per_angstrom": 0.05, "relaxation_settled": true, "thickest_mixed_layer_angstrom": 2.3, "contact_atoms": 74, "contact_atoms_over_3.6_angstrom_from_the_semiconductors": 50, "structure_from_the_learned_potential": {"lattice_angstrom": [[4.319, 8.638, 0.0], [-8.638, 8.638, 0.0], [1.271, 1.775, 40.521]], "species": ["Si", "Si", "Si", "Si", "Si", "Si", "Si", "Si", "Si", "Si", "Gd", "Gd", "Gd", "Gd", "Gd", "Gd", "Gd", "Gd", "Gd", "Gd", "As", "As", "As", "As", "As", "In", "As", "In", "Gd", "In", "Gd", "In", "In", "In", "As", "As", "As", "As", "As", "As", "In", "In", "In", "In", "In", "In", "As", "As", "As", "As", "As", "As", "In", "In", "In", "In", "In", "In", "As", "As", "As", "As", "As", "As", "In", "In", "In", "In", "In", "In", "As", "As", "As", "As", "As", "As", "In", "In", "In", "In", "In", "In", "As", "As", "As", "As", "As", "As", "In", "In", "In", "In", "In", "In", "As", "As", "As", "As", "As", "As", "In", "In", "In", "In", "In", "In", "As", "As", "As", "As", "As", "As", "In", "In", "In", "Gd", "In", "Gd", "In", "In", "As", "As", "As", "As", "As", "As", "Gd", "Gd", "Gd", "Gd", "Gd", "Gd", "Gd", "Gd", "Gd", "Gd", "Si", "Si", "Si", "Si", "Si", "Si", "Si", "Si", "Si", "Si", "Gd", "Gd", "Gd", "Gd", "Gd", "Gd", "Gd", "Gd", "Gd", "Gd", "Si", "Si", "Si", "Si", "Si", "Si", "Si", "Si", "Si", "Si", "Gd", "Gd", "Gd", "Gd", "Gd", "Gd", "Gd", "Gd", "Gd", "Gd"], "cartesian_positions_angstrom": [[-1.838, 14.289, -17.411], [-5.31, 12.603, -17.413], [-0.115, 2.206, -17.38], [-2.647, 7.368, -17.352], [0.704, 9.095, -17.317], [-4.217, 14.691, -16.723], [-4.969, 7.836, -16.658], [-2.476, 2.608, -16.634], [0.951, 4.356, -16.633], [-1.665, 9.484, -16.577], [-6.232, 10.394, -15.837], [3.123, 8.556, -15.792], [-2.964, 12.018, -15.793], [-3.728, 5.171, -15.763], [-0.295, 6.872, -15.596], [-6.709, 6.87, -14.575], [-5.841, 13.698, -14.402], [0.179, 10.28, -14.374], [-0.712, 3.309, -14.372], [-3.415, 8.554, -14.072], [-7.939, 9.411, -14.028], [-1.218, 12.862, -13.919], [1.634, 7.577, -13.601], [-2.09, 5.95, -13.586], [-4.588, 11.169, -13.505], [-3.444, 13.548, -12.232], [-5.512, 7.496, -12.078], [-7.052, 11.378, -12.076], [-4.535, 16.719, -11.889], [1.963, 10.81, -11.724], [-4.192, 5.028, -11.73], [-1.549, 10.355, -11.741], [1.36, 6.542, -11.079], [-1.333, 6.36, -11.043], [-6.432, 9.054, -10.387], [-2.118, 12.54, -10.099], [-6.372, 12.974, -9.971], [-2.266, 8.533, -9.937], [2.161, 8.809, -9.867], [-2.163, 4.133, -9.812], [-4.455, 8.721, -8.482], [-4.223, 12.915, -8.437], [-8.512, 8.616, -8.438], [0.142, 4.275, -8.36], [-0.135, 8.657, -8.35], [-0.045, 12.976, -8.309], [0.032, 2.105, -6.888], [0.005, 6.464, -6.888], [-0.018, 10.806, -6.856], [-4.367, 6.559, -6.924], [-4.33, 10.798, -6.883], [-4.273, 15.09, -6.932], [-6.478, 6.478, -5.344], [-6.478, 10.797, -5.344], [2.16, 6.478, -5.344], [-2.16, 2.16, -5.344], [-2.16, 6.478, -5.344], [-2.16, 10.797, -5.344], [-6.478, 8.638, -3.818], [-6.478, 12.957, -3.818], [2.16, 8.638, -3.818], [-2.16, 4.319, -3.818], [-2.16, 8.638, -3.818], [-2.16, 12.957, -3.818], [0.0, 12.957, -2.29], [-4.319, 8.638, -2.29], [-4.319, 12.957, -2.29], [-4.319, 17.276, -2.29], [0.0, 4.319, -2.29], [0.0, 8.638, -2.29], [-4.319, 6.478, -0.764], [-4.319, 10.797, -0.764], [-4.319, 15.116, -0.764], [0.0, 2.16, -0.764], [0.0, 6.478, -0.764], [0.0, 10.797, -0.764], [-2.16, 2.16, 0.764], [-2.16, 6.478, 0.764], [-2.16, 10.797, 0.764], [-2.16, 15.116, 0.764], [-6.478, 10.797, 0.764], [2.16, 6.478, 0.764], [-2.16, 4.319, 2.29], [-2.16, 8.638, 2.29], [-2.16, 12.957, 2.29], [-6.478, 8.638, 2.29], [-6.478, 12.957, 2.29], [2.16, 8.638, 2.29], [-4.319, 17.276, 3.818], [0.0, 4.319, 3.818], [0.0, 8.638, 3.818], [0.0, 12.957, 3.818], [-4.319, 8.638, 3.818], [-4.319, 12.957, 3.818], [0.0, 2.16, 5.344], [0.0, 6.478, 5.344], [0.0, 10.797, 5.344], [-4.319, 6.478, 5.344], [-4.319, 10.797, 5.344], [-4.319, 15.116, 5.344], [-2.166, 15.138, 6.842], [-6.481, 10.784, 6.812], [2.158, 6.532, 6.825], [2.155, 10.94, 6.849], [-2.148, 6.562, 6.889], [-2.152, 10.681, 6.864], [2.012, 4.322, 8.265], [2.014, 8.722, 8.309], [-6.477, 8.672, 8.403], [-1.967, 12.949, 8.412], [-2.056, 4.381, 8.57], [-2.301, 8.526, 8.743], [-4.424, 12.998, 9.577], [4.17, 8.553, 9.711], [0.098, 8.651, 10.133], [-4.063, 5.821, 10.169], [0.206, 4.276, 10.257], [-2.041, 10.935, 10.34], [1.48, 11.394, 10.672], [-5.485, 8.719, 10.88], [-4.206, 15.025, 11.131], [-4.421, 11.047, 11.896], [-7.976, 9.502, 12.106], [-0.938, 12.744, 12.165], [-2.006, 5.904, 12.157], [1.336, 7.514, 12.241], [-5.874, 13.604, 12.873], [-3.147, 8.362, 13.013], [-0.678, 3.241, 13.026], [-6.589, 6.617, 13.053], [0.272, 10.04, 13.094], [3.329, 8.289, 14.099], [-2.708, 11.744, 14.158], [-6.165, 10.082, 14.148], [-3.59, 4.864, 14.285], [-0.235, 6.568, 14.291], [1.189, 3.946, 15.181], [-4.021, 14.265, 15.176], [-4.834, 7.424, 15.242], [2.049, 10.823, 15.25], [-1.434, 9.121, 15.27], [-7.245, 7.849, 15.841], [2.259, 6.111, 15.853], [-3.795, 9.593, 15.864], [-0.346, 11.273, 15.911], [-1.197, 4.337, 15.917], [-2.484, 6.935, 17.024], [-5.071, 12.108, 16.967], [0.979, 8.65, 16.997], [-1.618, 13.843, 16.978], [0.126, 1.738, 16.975], [-2.907, 3.464, 18.135], [-5.5, 8.654, 18.11], [0.554, 5.197, 18.116], [-2.049, 10.377, 18.135], [-4.633, 15.561, 18.101], [-4.224, 6.112, 19.226], [-6.828, 11.299, 19.213], [-0.766, 7.838, 19.233], [-3.372, 13.025, 19.203], [2.684, 9.567, 19.219], [-1.841, 5.663, 19.841], [-4.445, 10.852, 19.811], [1.61, 7.394, 19.827], [-0.98, 12.585, 19.817], [-7.894, 9.124, 19.817], [-3.149, 8.316, 20.929], [-5.772, 13.498, 20.916], [0.282, 10.046, 20.926], [-2.308, 15.227, 20.894], [-0.59, 3.118, 20.947], [-3.612, 4.839, 22.069], [-6.178, 10.042, 22.05], [-0.141, 6.591, 22.079], [-2.722, 11.765, 22.02], [3.285, 8.308, 22.053]]}, "structure_relaxed_in_r2scan": {"lattice_angstrom": [[4.319, 8.638, 0.0], [-8.638, 8.638, 0.0], [1.293, 1.745, 40.671]], "species": ["Si", "Si", "Si", "Si", "Si", "Si", "Si", "Si", "Si", "Si", "Gd", "Gd", "Gd", "Gd", "Gd", "Gd", "Gd", "Gd", "Gd", "Gd", "As", "As", "As", "As", "As", "In", "As", "In", "Gd", "In", "Gd", "In", "In", "In", "As", "As", "As", "As", "As", "As", "In", "In", "In", "In", "In", "In", "As", "As", "As", "As", "As", "As", "In", "In", "In", "In", "In", "In", "As", "As", "As", "As", "As", "As", "In", "In", "In", "In", "In", "In", "As", "As", "As", "As", "As", "As", "In", "In", "In", "In", "In", "In", "As", "As", "As", "As", "As", "As", "In", "In", "In", "In", "In", "In", "As", "As", "As", "As", "As", "As", "In", "In", "In", "In", "In", "In", "As", "As", "As", "As", "As", "As", "In", "In", "In", "Gd", "In", "Gd", "In", "In", "As", "As", "As", "As", "As", "As", "Gd", "Gd", "Gd", "Gd", "Gd", "Gd", "Gd", "Gd", "Gd", "Gd", "Si", "Si", "Si", "Si", "Si", "Si", "Si", "Si", "Si", "Si", "Gd", "Gd", "Gd", "Gd", "Gd", "Gd", "Gd", "Gd", "Gd", "Gd", "Si", "Si", "Si", "Si", "Si", "Si", "Si", "Si", "Si", "Si", "Gd", "Gd", "Gd", "Gd", "Gd", "Gd", "Gd", "Gd", "Gd", "Gd"], "cartesian_positions_angstrom": [[-1.84, 14.311, -17.434], [-5.321, 12.627, -17.459], [-0.125, 2.237, -17.41], [-2.681, 7.391, -17.385], [0.715, 9.108, -17.369], [-4.208, 14.728, -16.782], [-5.015, 7.85, -16.727], [-2.493, 2.625, -16.704], [0.944, 4.396, -16.717], [-1.654, 9.513, -16.656], [-6.253, 10.423, -15.835], [3.139, 8.591, -15.8], [-2.96, 12.019, -15.824], [-3.737, 5.171, -15.774], [-0.302, 6.894, -15.649], [-6.712, 6.874, -14.574], [-5.843, 13.737, -14.471], [0.179, 10.255, -14.4], [-0.737, 3.378, -14.424], [-3.421, 8.576, -14.172], [-7.959, 9.447, -13.969], [-1.226, 12.852, -13.878], [1.622, 7.585, -13.581], [-2.092, 6.01, -13.573], [-4.602, 11.198, -13.498], [-3.462, 13.512, -12.256], [-5.614, 7.542, -11.976], [-7.127, 11.514, -12.197], [-4.489, 16.672, -11.849], [1.941, 10.802, -11.735], [-4.22, 5.098, -11.7], [-1.469, 10.368, -11.75], [1.366, 6.549, -11.068], [-1.323, 6.376, -11.027], [-6.411, 9.149, -10.303], [-2.143, 12.529, -10.063], [-6.388, 12.938, -9.959], [-2.24, 8.564, -9.909], [2.154, 8.822, -9.83], [-2.144, 4.128, -9.808], [-4.43, 8.706, -8.475], [-4.242, 12.896, -8.428], [-8.503, 8.599, -8.448], [0.135, 4.246, -8.358], [-0.112, 8.666, -8.346], [-0.04, 12.979, -8.34], [0.026, 2.085, -6.862], [0.006, 6.456, -6.872], [-0.012, 10.819, -6.838], [-4.359, 6.543, -6.899], [-4.325, 10.788, -6.85], [-4.284, 15.083, -6.907], [-6.478, 6.478, -5.344], [-6.478, 10.797, -5.344], [2.16, 6.478, -5.344], [-2.16, 2.16, -5.344], [-2.16, 6.478, -5.344], [-2.16, 10.797, -5.344], [-6.478, 8.638, -3.818], [-6.478, 12.957, -3.818], [2.16, 8.638, -3.818], [-2.16, 4.319, -3.818], [-2.16, 8.638, -3.818], [-2.16, 12.957, -3.818], [0.0, 12.957, -2.29], [-4.319, 8.638, -2.29], [-4.319, 12.957, -2.29], [-4.319, 17.276, -2.29], [0.0, 4.319, -2.29], [0.0, 8.638, -2.29], [-4.319, 6.478, -0.764], [-4.319, 10.797, -0.764], [-4.319, 15.116, -0.764], [0.0, 2.16, -0.764], [0.0, 6.478, -0.764], [0.0, 10.797, -0.764], [-2.16, 2.16, 0.764], [-2.16, 6.478, 0.764], [-2.16, 10.797, 0.764], [-2.16, 15.116, 0.764], [-6.478, 10.797, 0.764], [2.16, 6.478, 0.764], [-2.16, 4.319, 2.29], [-2.16, 8.638, 2.29], [-2.16, 12.957, 2.29], [-6.478, 8.638, 2.29], [-6.478, 12.957, 2.29], [2.16, 8.638, 2.29], [-4.319, 17.276, 3.818], [0.0, 4.319, 3.818], [0.0, 8.638, 3.818], [0.0, 12.957, 3.818], [-4.319, 8.638, 3.818], [-4.319, 12.957, 3.818], [0.0, 2.16, 5.344], [0.0, 6.478, 5.344], [0.0, 10.797, 5.344], [-4.319, 6.478, 5.344], [-4.319, 10.797, 5.344], [-4.319, 15.116, 5.344], [-2.163, 15.144, 6.854], [-6.479, 10.788, 6.835], [2.162, 6.509, 6.846], [2.158, 10.935, 6.863], [-2.15, 6.554, 6.898], [-2.161, 10.663, 6.879], [1.978, 4.323, 8.293], [2.01, 8.714, 8.302], [-6.451, 8.67, 8.398], [-2.055, 12.932, 8.387], [-2.076, 4.39, 8.522], [-2.33, 8.539, 8.679], [-4.476, 12.957, 9.643], [4.194, 8.551, 9.676], [0.083, 8.644, 10.144], [-4.179, 5.811, 10.126], [0.124, 4.346, 10.282], [-2.052, 10.911, 10.332], [1.576, 11.419, 10.68], [-5.491, 8.729, 10.927], [-4.124, 15.046, 11.1], [-4.426, 11.069, 11.866], [-7.96, 9.603, 12.026], [-0.959, 12.735, 12.148], [-2.045, 5.917, 12.075], [1.38, 7.504, 12.17], [-5.827, 13.605, 12.9], [-3.131, 8.377, 13.012], [-0.672, 3.26, 13.074], [-6.555, 6.616, 13.1], [0.26, 10.028, 13.093], [3.351, 8.292, 14.089], [-2.708, 11.731, 14.18], [-6.164, 10.065, 14.162], [-3.574, 4.852, 14.272], [-0.212, 6.573, 14.277], [1.199, 3.94, 15.231], [-3.995, 14.252, 15.228], [-4.813, 7.428, 15.287], [2.053, 10.802, 15.286], [-1.413, 9.103, 15.314], [-7.226, 7.837, 15.858], [2.274, 6.108, 15.853], [-3.779, 9.587, 15.898], [-0.325, 11.26, 15.922], [-1.186, 4.335, 15.934], [-2.459, 6.916, 17.056], [-5.054, 12.106, 17.007], [1.003, 8.633, 17.033], [-1.6, 13.836, 17.01], [0.139, 1.729, 17.002], [-2.89, 3.455, 18.179], [-5.482, 8.649, 18.151], [0.576, 5.19, 18.157], [-2.025, 10.371, 18.173], [-4.615, 15.549, 18.134], [-4.212, 6.107, 19.29], [-6.814, 11.288, 19.278], [-0.756, 7.836, 19.3], [-3.358, 13.022, 19.272], [2.696, 9.568, 19.282], [-1.833, 5.664, 19.897], [-4.43, 10.852, 19.871], [1.622, 7.398, 19.877], [-0.973, 12.583, 19.878], [-7.882, 9.125, 19.873], [-3.149, 8.319, 21.005], [-5.767, 13.506, 20.99], [0.293, 10.046, 21.018], [-2.299, 15.232, 20.979], [-0.576, 3.129, 21.021], [-3.6, 4.839, 22.153], [-6.17, 10.049, 22.134], [-0.141, 6.593, 22.156], [-2.718, 11.773, 22.114], [3.303, 8.316, 22.133]]}}, {"contact_face": "(100)", "contact_strains_percent": [6.1, 5.5], "area_angstrom2": 74.6, "formula": "As37Gd27In32Si18", "electron_barrier_eV": -0.35, "hole_barrier_eV": 0.6, "interface_energy_J_per_m2": -0.73, "rough_electron_barriers_at_the_semiconductors_upper_and_lower_faces_from_the_field_in_its_middle_eV": [-0.01, -0.69], "k_mesh": [4, 2, 1], "largest_force_eV_per_angstrom": 0.066, "relaxation_settled": true, "thickest_mixed_layer_angstrom": 3.0, "contact_atoms": 45, "contact_atoms_over_3.6_angstrom_from_the_semiconductors": 30, "structure_from_the_learned_potential": {"lattice_angstrom": [[4.319, 4.319, 0.0], [-8.638, 8.638, 0.0], [1.952, -0.127, 40.533]], "species": ["Si", "Si", "Si", "Si", "Si", "Si", "Gd", "Gd", "Gd", "Gd", "Gd", "Gd", "As", "As", "As", "As", "In", "Gd", "In", "In", "In", "Gd", "As", "As", "As", "As", "In", "In", "In", "In", "As", "As", "As", "As", "In", "In", "In", "In", "As", "As", "As", "As", "In", "In", "In", "In", "As", "As", "As", "As", "In", "In", "In", "In", "As", "As", "As", "As", "In", "In", "In", "In", "As", "As", "As", "As", "In", "In", "In", "In", "As", "As", "As", "As", "In", "In", "In", "Gd", "In", "As", "As", "As", "As", "As", "Gd", "Gd", "Gd", "Gd", "Gd", "Gd", "Si", "Si", "Si", "Si", "Si", "Si", "Gd", "Gd", "Gd", "Gd", "Gd", "Gd", "Si", "Si", "Si", "Si", "Si", "Si", "Gd", "Gd", "Gd", "Gd", "Gd", "Gd"], "cartesian_positions_angstrom": [[0.515, 1.509, -17.475], [-2.346, 4.343, -17.469], [-5.199, 7.243, -17.47], [0.13, 3.998, -16.866], [-2.717, 6.868, -16.846], [-5.554, 9.748, -16.836], [-3.416, 11.932, -15.875], [-0.535, 8.996, -15.824], [2.281, 6.15, -15.798], [1.586, 2.599, -14.74], [-1.326, 5.423, -14.685], [-4.188, 8.173, -14.677], [-2.289, 10.228, -13.989], [-0.316, 0.511, -13.835], [-3.397, 3.433, -13.729], [0.549, 4.47, -12.898], [-6.256, 9.108, -12.525], [-1.292, 2.485, -12.071], [-3.131, 6.283, -12.088], [2.782, 3.27, -11.789], [-5.874, 6.063, -11.408], [-0.195, 6.409, -10.981], [-2.282, 4.378, -10.106], [-6.602, 8.291, -10.025], [-2.157, 8.285, -9.991], [2.186, 4.89, -9.824], [-4.387, 8.602, -8.547], [-0.097, 4.26, -8.393], [4.298, 4.301, -8.351], [-0.053, 8.714, -8.333], [0.027, 2.152, -6.867], [-0.001, 6.468, -6.904], [-4.33, 6.54, -6.873], [-4.338, 10.73, -6.932], [-6.478, 6.478, -5.344], [2.16, 2.16, -5.344], [-2.16, 2.16, -5.344], [-2.16, 6.478, -5.344], [-6.478, 8.638, -3.818], [2.16, 4.319, -3.818], [-2.16, 4.319, -3.818], [-2.16, 8.638, -3.818], [-4.319, 4.319, -2.29], [-4.319, 8.638, -2.29], [4.319, 4.319, -2.29], [0.0, 4.319, -2.29], [-4.319, 6.478, -0.764], [-4.319, 10.797, -0.764], [0.0, 2.16, -0.764], [0.0, 6.478, -0.764], [-2.16, 2.16, 0.764], [-2.16, 6.478, 0.764], [-6.478, 6.478, 0.764], [2.16, 2.16, 0.764], [-2.16, 4.319, 2.29], [-2.16, 8.638, 2.29], [-6.478, 8.638, 2.29], [2.16, 4.319, 2.29], [4.319, 4.319, 3.818], [0.0, 4.319, 3.818], [0.0, 8.638, 3.818], [-4.319, 8.638, 3.818], [0.0, 2.16, 5.344], [0.0, 6.478, 5.344], [-4.319, 6.478, 5.344], [-4.319, 10.797, 5.344], [-6.475, 6.498, 6.77], [2.14, 2.198, 6.924], [2.162, 6.409, 6.906], [-2.149, 6.508, 6.868], [-6.691, 8.555, 8.318], [-2.136, 4.344, 8.402], [-2.151, 8.733, 8.41], [2.269, 4.335, 8.612], [-4.467, 8.613, 9.67], [-4.33, 4.65, 9.935], [-0.001, 4.355, 10.148], [-4.072, 12.4, 10.631], [-1.967, 2.198, 10.733], [-6.062, 10.255, 11.149], [-3.647, 6.744, 11.368], [0.381, 7.68, 12.334], [-2.624, 10.804, 12.49], [3.297, 5.04, 12.778], [-1.736, 5.713, 13.089], [-4.72, 8.687, 13.116], [1.126, 2.841, 13.131], [-1.05, 9.346, 14.237], [1.723, 6.461, 14.513], [-3.944, 12.11, 14.578], [-3.221, 7.148, 15.338], [-0.397, 4.252, 15.354], [-6.161, 10.017, 15.418], [-0.814, 6.775, 15.991], [-3.602, 9.573, 16.046], [2.052, 3.814, 16.07], [-5.759, 7.453, 17.104], [-0.059, 1.716, 17.112], [-2.938, 4.618, 17.07], [-2.203, 8.17, 18.206], [-5.067, 11.05, 18.203], [0.654, 5.33, 18.176], [-4.362, 6.015, 19.258], [-7.242, 8.892, 19.257], [-1.502, 3.154, 19.246], [-2.546, 10.71, 19.842], [3.194, 4.955, 19.827], [0.329, 7.84, 19.826], [-4.714, 8.554, 20.905], [1.037, 2.8, 20.874], [-1.826, 5.67, 20.89], [-1.104, 9.266, 22.0], [-4.002, 12.155, 22.013], [1.756, 6.389, 21.998]]}, "structure_relaxed_in_r2scan": {"lattice_angstrom": [[4.319, 4.319, 0.0], [-8.638, 8.638, 0.0], [1.941, -0.135, 40.655]], "species": ["Si", "Si", "Si", "Si", "Si", "Si", "Gd", "Gd", "Gd", "Gd", "Gd", "Gd", "As", "As", "As", "As", "In", "Gd", "In", "In", "In", "Gd", "As", "As", "As", "As", "In", "In", "In", "In", "As", "As", "As", "As", "In", "In", "In", "In", "As", "As", "As", "As", "In", "In", "In", "In", "As", "As", "As", "As", "In", "In", "In", "In", "As", "As", "As", "As", "In", "In", "In", "In", "As", "As", "As", "As", "In", "In", "In", "In", "As", "As", "As", "As", "In", "In", "In", "Gd", "In", "As", "As", "As", "As", "As", "Gd", "Gd", "Gd", "Gd", "Gd", "Gd", "Si", "Si", "Si", "Si", "Si", "Si", "Gd", "Gd", "Gd", "Gd", "Gd", "Gd", "Si", "Si", "Si", "Si", "Si", "Si", "Gd", "Gd", "Gd", "Gd", "Gd", "Gd"], "cartesian_positions_angstrom": [[0.525, 1.506, -17.51], [-2.331, 4.333, -17.509], [-5.196, 7.253, -17.51], [0.132, 3.995, -16.904], [-2.747, 6.888, -16.863], [-5.54, 9.752, -16.872], [-3.428, 11.937, -15.895], [-0.524, 8.993, -15.837], [2.307, 6.159, -15.813], [1.586, 2.624, -14.762], [-1.306, 5.421, -14.727], [-4.24, 8.19, -14.673], [-2.32, 10.179, -13.972], [-0.287, 0.502, -13.815], [-3.356, 3.442, -13.703], [0.542, 4.478, -12.875], [-6.298, 9.102, -12.529], [-1.253, 2.464, -12.033], [-3.116, 6.106, -12.089], [2.787, 3.24, -11.778], [-5.864, 6.071, -11.396], [-0.151, 6.519, -11.0], [-2.289, 4.365, -10.04], [-6.61, 8.3, -10.01], [-2.167, 8.29, -9.95], [2.186, 4.869, -9.793], [-4.398, 8.624, -8.55], [-0.073, 4.276, -8.386], [4.301, 4.302, -8.334], [-0.063, 8.726, -8.317], [0.021, 2.162, -6.855], [-0.001, 6.478, -6.882], [-4.333, 6.558, -6.86], [-4.338, 10.734, -6.905], [-6.478, 6.478, -5.344], [2.16, 2.16, -5.344], [-2.16, 2.16, -5.344], [-2.16, 6.478, -5.344], [-6.478, 8.638, -3.818], [2.16, 4.319, -3.818], [-2.16, 4.319, -3.818], [-2.16, 8.638, -3.818], [-4.319, 4.319, -2.29], [-4.319, 8.638, -2.29], [4.319, 4.319, -2.29], [0.0, 4.319, -2.29], [-4.319, 6.478, -0.764], [-4.319, 10.797, -0.764], [0.0, 2.16, -0.764], [0.0, 6.478, -0.764], [-2.16, 2.16, 0.764], [-2.16, 6.478, 0.764], [-6.478, 6.478, 0.764], [2.16, 2.16, 0.764], [-2.16, 4.319, 2.29], [-2.16, 8.638, 2.29], [-6.478, 8.638, 2.29], [2.16, 4.319, 2.29], [4.319, 4.319, 3.818], [0.0, 4.319, 3.818], [0.0, 8.638, 3.818], [-4.319, 8.638, 3.818], [0.0, 2.16, 5.344], [0.0, 6.478, 5.344], [-4.319, 6.478, 5.344], [-4.319, 10.797, 5.344], [-6.476, 6.479, 6.779], [2.147, 2.211, 6.92], [2.159, 6.41, 6.92], [-2.154, 6.504, 6.871], [-6.706, 8.564, 8.27], [-2.149, 4.351, 8.381], [-2.164, 8.717, 8.402], [2.232, 4.325, 8.593], [-4.499, 8.615, 9.645], [-4.334, 4.638, 9.933], [-0.028, 4.39, 10.13], [-4.057, 12.405, 10.621], [-1.896, 2.219, 10.797], [-6.061, 10.273, 11.106], [-3.613, 6.754, 11.315], [0.367, 7.613, 12.301], [-2.611, 10.788, 12.47], [3.311, 5.008, 12.801], [-1.753, 5.725, 13.106], [-4.657, 8.712, 13.086], [1.152, 2.87, 13.111], [-1.044, 9.346, 14.248], [1.737, 6.467, 14.519], [-3.868, 12.133, 14.582], [-3.224, 7.146, 15.338], [-0.375, 4.243, 15.374], [-6.129, 10.04, 15.425], [-0.809, 6.76, 16.023], [-3.589, 9.591, 16.07], [2.079, 3.814, 16.101], [-5.781, 7.425, 17.134], [-0.06, 1.671, 17.146], [-2.959, 4.591, 17.093], [-2.215, 8.15, 18.232], [-5.083, 11.028, 18.246], [0.636, 5.3, 18.22], [-4.347, 6.022, 19.296], [-7.236, 8.882, 19.303], [-1.491, 3.149, 19.29], [-2.539, 10.705, 19.892], [3.199, 4.96, 19.895], [0.332, 7.842, 19.877], [-4.683, 8.575, 20.962], [1.065, 2.814, 20.939], [-1.803, 5.692, 20.956], [-1.076, 9.288, 22.073], [-3.959, 12.172, 22.09], [1.776, 6.426, 22.082]]}}], "notes_on_the_results": {"notes": ["in cells 1 and 2 the two interfaces together are rich in the semiconductor's anions, as the search could choose among a face's endings and add atoms; a real contact with fewer to draw on could have another barrier", "at electron barriers under 0.11 eV the Fermi level is inside r²SCAN's own conduction band, whose electrons may hold the barrier up", "in all of its cells the two crystals have mixed, so the interface isn't abrupt: the barrier there is that of the mixed layer found, and not of the contact's own crystal and face, and the interface energy includes the heat of that reaction, as far as this thin cell and short search let it go", "the search could add or remove atoms at the chemical potentials given, as if from a reservoir, and the interface energy includes what that gained; had the two crystals been their only source, with pure elements left over, the same cells would give 0.49 J/m², or less if those elements reacted in turn"]}, "run_times": ["structure search with the learned potential PET-MAD, 2 runs (114 to 176 atoms): 639 to 1,184 s each on 16 vCPUs (AMD EPYC).", "r²SCAN relaxation in our DFT code (176 atoms): 671 s on 60 vCPUs (Intel Xeon).", "r²SCAN single point in our DFT code (176 atoms): 675 s on 60 vCPUs (Intel Xeon).", "r²SCAN relaxation in our DFT code (114 atoms): 379 s on 16 vCPUs (AMD EPYC).", "r²SCAN single point in our DFT code (114 atoms): 469 s on 16 vCPUs (AMD EPYC)."]}